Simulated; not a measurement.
{"title": "Infrared bands before and after a step. Ligand exchange on a hydrogen-ended face, on Ge(111), with one H on each top Ge atom: SiMe₃(NMe₂) binds at Ge–H and loses NMe₂ as HNMe₂", "sort": "ligand exchange on a hydrogen-ended face", "process": "Steps of this sort occur in an inhibitor's adsorption for area-selective deposition. These molecules and this surface are one of many combinations that were calculated for comparison, and need not be a working process.", "equation": "Ge–H* + SiMe₃(NMe₂) → Ge–SiMe₃* + HNMe₂", "notation": "A star marks what is bound to the surface. Me is methyl and NMe₂ is dimethylamido.", "surface": "Ge(111), with one H on each top Ge atom", "molecules": ["SiMe₃(NMe₂), (dimethylamino)trimethylsilane (DMATMS)", "HNMe₂, dimethylamine"], "series": [{"series": "on several surfaces: SiMe₃(NMe₂) binds at X–H and loses NMe₂ as HNMe₂", "what_changes": "the surface", "here": "Ge(111), with one H on each top Ge atom"}], "method": {"structures": "The slab was cut from the bulk crystal, with 3 bilayers and an H-capped back. The lowest bilayer and its H are held. The cell has r²SCAN+rVV10's own lattice constants. A learned potential (or in a few steps a rule) proposed the step's product, and r²SCAN+rVV10 in our DFT code relaxed it and the surface before the step. Lower forms may exist. The periodic cell is 12.00 by 12.00 Å at 120°, with about 10 Å of vacuum along z. For this record each method relaxed all but the 27 held atoms again, in that same cell, by our quasi-Newton optimiser on VASP's forces, to 0.015 eV/Å unless a doubt says otherwise.", "dft": "Plane-wave PAW DFT in VASP 6.6.1, with a cutoff of 520 eV, a 2×2 mesh of k-points shifted from Γ by 0.5 and 0.5 of a step, Gaussian smearing of 0.01 eV, a dipole correction, and no spin unless a note says so. The slab's Ge has no semicore shells, but for some or all of the atoms that move. A value is r²SCAN+rVV10's unless it names another method.", "vibrations": "Each method's force constants are from central differences of its forces, at ±0.03 Å, or ±0.015 Å for an H on C, N, O, F or another H. Only the atoms whose positions are listed move: the added and the reacting groups, some other groups whose bond to H the step stretches, shortens or turns, and some of the atoms that hold them. The others are held in place, and atoms that a translation of the slab relates share their constants.", "bands": "A band gathers nearby modes with one assignment, and gives their summed intensity and their mean wavenumber, weighted by the intensities of r²SCAN+rVV10's modes. Another method's modes, and those with every moving H replaced by D, are matched by overlap, and left out where that is poor. Modes under 300 cm⁻¹ aren't given, nor the slab's own, nor most that are dark because like groups move out of phase. A band's coupling is the kinetic energy that the held neighbours would have as free masses, as a share of its own. It's stated from 4%, where the band is less sure, and the band is left out from 8%, or from 30% for a ligand's own motion. Some that are given still lie among the slab's own phonons, and would mix with them.", "assignments": "Our code makes the assignments, by each bond's share of the potential energy and the bends' kinetic energies. Shares are rough for bends, and for bonds in a ring or a bridge, so a name with a share under half is unsure too. “On” lists a group's bonded neighbours, and a dash says nothing of a bond's order. Symmetric and antisymmetric compare a bridge's bonds to like atoms, and otherwise the like bonds of the atom that is named first. A skeletal bend changes the directions of the named atom's bonds to heavy atoms. Its share is scaled down above 1100 cm⁻¹, where such motion is mostly recoil. A force constant is the Cartesian one between the bond's two atoms, along the bond, and not a valence one.", "intensities": "An intensity is the usual double-harmonic one, per mole of cells, for only the named directions of the field. The normal one is from the slope of the whole cell's dipole, so it includes the slab's screening, and is that for a field in the vacuum. That slope is found from the forces in fields of ±0.1 V/Å. No in-plane one is given for a structure with spin, a gap under 0.5 eV or Born charges that failed our checks, where a band that looks weak may be strong for a field along the surface.", "anharmonicity": "“With anharmonicity” is an estimate for stretches of H, which takes each bond as a Morse oscillator whose exponent is from DFT's forces at ±0.06 Å, with one exponent for all of a carbon's H. It's rough for hydrogen-bonded groups."}, "known_errors": ["Against 31 measured bands of groups on semiconductors, r²SCAN+rVV10's wavenumbers (with anharmonicity for stretches of H, and otherwise harmonic) are a median 0.6% off, or 12 cm⁻¹, with 12 too high. 30 are within 6%, and the worst is 7% off. Of 23 differences of 20 cm⁻¹ or more between like bands, 23 have the right sign, and their median error is 30%. That passed our marks, which were a median of 2.5%, nine in ten within 6%, four signs in five, and differences to 50%.", "Intensities weren't checked on surfaces. In 21 measured bands of 8 small gases, r²SCAN+rVV10's are a median 18% off, and lie between 0.7 and 1.6 times the measured ones, which are themselves unsure by 10 to 20%.", "On 10 structures, letting one more shell of atoms move moved the bands above 1200 cm⁻¹ by a median of under 0.1% (at most 0.9%), and moved or split the lower ones by a median 0.7% (at most 7.4%). The former's intensities of over 10 km/mol changed by a median of under 1% (at most 87%).", "On 10 structures, a cutoff of 800 eV with finer grids (or on a metal a finer k-mesh and semicore shells) moved the bands above 1200 cm⁻¹ by a median 0.4% (at most 0.9%), and moved or split the lower ones by a median 0.2% (at most 2.1%). The former's intensities of over 10 km/mol changed by a median 3% (at most 25%).", "Wavenumbers are unscaled, and are for this one structure at rest, with its periodic images moving in phase. Overtones, Fermi resonances, line widths, temperature, other conformers and sites, and coupling to groups that are held are all left out."], "before_the_step": {"moving_atoms": "Ge₅H₅", "modes_given": "15 of 30", "bands": [{"assignment": "Ge–H stretch of GeH on three Ge", "at": "Ge48 Ge49 Ge50 Ge51 Ge53", "modes": 5, "harmonic_per_cm": {"r²SCAN+rVV10": 2051, "rev-vdW-DF2": 1958, "PBEsol": 1991}, "range_per_cm": [2040, 2051], "with_anharmonicity_per_cm": 1970, "harmonic_with_D_per_cm": 1460, "bond_Å": {"r²SCAN+rVV10": 1.545, "rev-vdW-DF2": 1.56, "PBEsol": 1.553}, "force_constant_eV_per_Å2": 14.8}, {"assignment": "bend of GeH on three Ge", "at": "Ge48 Ge49 Ge50 Ge51 Ge53", "modes": 10, "harmonic_per_cm": {"r²SCAN+rVV10": 566, "rev-vdW-DF2": 534, "PBEsol": 540}, "range_per_cm": [559, 574], "harmonic_with_D_per_cm": 404, "normal_intensity_km_per_mol": {"r²SCAN+rVV10": 0.0, "rev-vdW-DF2": 0.0, "PBEsol": 0.0}}], "agreement": "rev-vdW-DF2's wavenumbers lie a mean 5.1% below r²SCAN+rVV10's. PBEsol's wavenumbers lie a mean 3.8% below r²SCAN+rVV10's.", "positions_Å": "Ge48 6.00 3.46 13.60; Ge49 8.00 6.93 13.60; Ge50 12.00 0.00 13.60; Ge51 10.00 3.46 13.60; Ge53 10.00 10.39 13.60; H66 6.01 3.46 15.14; H67 8.01 6.92 15.14; H68 12.01 0.00 15.14; H69 10.01 3.46 15.14; H71 10.01 10.39 15.14"}, "after_the_step": {"moving_atoms": "Ge₅SiC₃H₁₃", "modes_given": "40 of 66", "bands": [{"assignment": "antisymmetric C–H stretch of CH₃ on Si", "at": "C74 C78 C82", "modes": 6, "harmonic_per_cm": {"r²SCAN+rVV10": 3088, "rev-vdW-DF2": 3004, "PBEsol": 3026}, "range_per_cm": [3086, 3110], "with_anharmonicity_per_cm": 2960, "harmonic_with_D_per_cm": 2283, "normal_intensity_km_per_mol": {"r²SCAN+rVV10": 15, "rev-vdW-DF2": 13, "PBEsol": 8.3}, "bond_Å": {"r²SCAN+rVV10": 1.094, "rev-vdW-DF2": 1.102, "PBEsol": 1.104}, "force_constant_eV_per_Å2": 30.2}, {"assignment": "symmetric C–H stretch of CH₃ on Si", "at": "C74 C78 C82", "modes": 3, "harmonic_per_cm": {"r²SCAN+rVV10": 3005, "rev-vdW-DF2": 2928, "PBEsol": 2940}, "with_anharmonicity_per_cm": 2877, "harmonic_with_D_per_cm": 2159, "normal_intensity_km_per_mol": {"r²SCAN+rVV10": 9.4, "rev-vdW-DF2": 11, "PBEsol": 6.4}, "bond_Å": {"r²SCAN+rVV10": 1.095, "rev-vdW-DF2": 1.103, "PBEsol": 1.104}, "force_constant_eV_per_Å2": 29.9}, {"assignment": "Ge–H stretch of GeH on three Ge", "at": "Ge48 Ge50", "modes": 2, "harmonic_per_cm": {"r²SCAN+rVV10": 2070, "rev-vdW-DF2": 1973, "PBEsol": 1995}, "with_anharmonicity_per_cm": 1990, "harmonic_with_D_per_cm": 1473, "bond_Å": {"r²SCAN+rVV10": 1.542, "rev-vdW-DF2": 1.557, "PBEsol": 1.552}, "force_constant_eV_per_Å2": 14.9}, {"assignment": "Ge–H stretch of GeH on three Ge", "at": "Ge51 Ge53", "modes": 2, "harmonic_per_cm": {"r²SCAN+rVV10": 2028, "rev-vdW-DF2": 1931, "PBEsol": 1962}, "with_anharmonicity_per_cm": 1945, "harmonic_with_D_per_cm": 1443, "bond_Å": {"r²SCAN+rVV10": 1.548, "rev-vdW-DF2": 1.564, "PBEsol": 1.557}, "force_constant_eV_per_Å2": 14.4}, {"assignment": "antisymmetric deformation of CH₃ on Si", "at": "C74 C78 C82", "modes": 6, "harmonic_per_cm": {"r²SCAN+rVV10": 1449, "rev-vdW-DF2": 1409, "PBEsol": 1382}, "range_per_cm": [1430, 1451], "harmonic_with_D_per_cm": 1045, "normal_intensity_km_per_mol": {"r²SCAN+rVV10": 3.8, "rev-vdW-DF2": 3.5, "PBEsol": 5.1}}, {"assignment": "umbrella of CH₃ on Si", "at": "C74 C78 C82", "modes": 3, "harmonic_per_cm": {"r²SCAN+rVV10": 1268, "rev-vdW-DF2": 1238, "PBEsol": 1209}, "range_per_cm": [1257, 1269], "harmonic_with_D_per_cm": 992, "normal_intensity_km_per_mol": {"r²SCAN+rVV10": 1.9, "rev-vdW-DF2": 1.3, "PBEsol": 2.0}}, {"assignment": "rock of CH₃ on Si", "at": "C74 C78 C82", "modes": 3, "harmonic_per_cm": {"r²SCAN+rVV10": 848, "rev-vdW-DF2": 827, "PBEsol": 813}, "range_per_cm": [848, 857], "harmonic_with_D_per_cm": 701, "normal_intensity_km_per_mol": {"r²SCAN+rVV10": 74, "rev-vdW-DF2": 70, "PBEsol": 74}}, {"assignment": "rock of CH₃ on Si", "at": "C74 C78 C82", "share_percent": 49, "mixed_with": "antisymmetric Si–C stretch of CH₃ on Si (40%)", "modes": 2, "harmonic_per_cm": {"r²SCAN+rVV10": 751, "rev-vdW-DF2": 732, "PBEsol": 726}, "normal_intensity_km_per_mol": {"r²SCAN+rVV10": 0.0, "rev-vdW-DF2": 0.0, "PBEsol": 0.0}}, {"assignment": "antisymmetric Si–C stretch of CH₃ on Si", "at": "C74 C78 C82", "share_percent": 48, "mixed_with": "rock of CH₃ on Si (45%)", "modes": 2, "harmonic_per_cm": {"r²SCAN+rVV10": 695, "rev-vdW-DF2": 675, "PBEsol": 669}, "harmonic_with_D_per_cm": 544, "normal_intensity_km_per_mol": {"r²SCAN+rVV10": 0.0, "rev-vdW-DF2": 0.0, "PBEsol": 0.0}, "bond_Å": {"r²SCAN+rVV10": 1.869, "rev-vdW-DF2": 1.881, "PBEsol": 1.875}, "force_constant_eV_per_Å2": 14.4}, {"assignment": "rock of CH₃ on Si", "at": "C74 C78 C82", "modes": 1, "harmonic_per_cm": {"r²SCAN+rVV10": 683, "rev-vdW-DF2": 669, "PBEsol": 650}, "harmonic_with_D_per_cm": 512, "normal_intensity_km_per_mol": {"r²SCAN+rVV10": 0.0, "rev-vdW-DF2": 0.0, "PBEsol": 0.1}}, {"assignment": "symmetric Si–C stretch of CH₃ on Si", "at": "C74 C78 C82", "modes": 1, "harmonic_per_cm": {"r²SCAN+rVV10": 631, "rev-vdW-DF2": 609, "PBEsol": 616}, "harmonic_with_D_per_cm": 565, "normal_intensity_km_per_mol": {"r²SCAN+rVV10": 5.5, "rev-vdW-DF2": 6.1, "PBEsol": 5.4}, "bond_Å": {"r²SCAN+rVV10": 1.869, "rev-vdW-DF2": 1.881, "PBEsol": 1.875}, "force_constant_eV_per_Å2": 14.4}, {"assignment": "bend of GeH on three Ge", "at": "Ge48 Ge50 Ge51 Ge53", "modes": 8, "harmonic_per_cm": {"r²SCAN+rVV10": 596, "rev-vdW-DF2": 559, "PBEsol": 558}, "range_per_cm": [566, 608], "harmonic_with_D_per_cm": 425, "normal_intensity_km_per_mol": {"r²SCAN+rVV10": 1.0, "rev-vdW-DF2": 0.6, "PBEsol": 0.5}}, {"assignment": "Ge–Si stretch of Si on three C and Ge", "at": "Si73", "share_percent": 61, "mixed_with": "skeletal bend at Si on three C and Ge (17%)", "modes": 1, "harmonic_per_cm": {"r²SCAN+rVV10": 335, "rev-vdW-DF2": 318, "PBEsol": 318}, "harmonic_with_D_per_cm": 312, "bond_Å": {"r²SCAN+rVV10": 2.411, "rev-vdW-DF2": 2.438, "PBEsol": 2.428}, "force_constant_eV_per_Å2": 7.5}], "agreement": "rev-vdW-DF2's wavenumbers lie a mean 3.4% below r²SCAN+rVV10's, and it agrees on the order of 15 of 15 pairs of bands 20 to 200 cm⁻¹ apart. PBEsol's wavenumbers lie a mean 3.9% below r²SCAN+rVV10's, and it agrees on the order of 15 of 15 pairs of bands 20 to 200 cm⁻¹ apart.", "positions_Å": "Ge48 6.00 3.44 13.59; Ge49 2.01 -3.47 13.75; Ge50 5.99 -10.37 13.59; Ge51 4.00 -6.93 13.60; Ge53 4.01 -0.01 13.60; H66 5.95 3.36 15.12; H68 5.95 -10.29 15.12; H69 4.02 -6.96 15.15; H71 4.03 0.02 15.15; Si73 2.00 -3.47 16.16; C74 0.95 -4.87 16.79; H75 1.38 -5.85 16.54; H76 0.88 -4.80 17.88; H77 -0.07 -4.84 16.39; C78 3.75 -3.68 16.79; H79 4.38 -2.82 16.53; H80 4.23 -4.58 16.40; H81 3.72 -3.75 17.88; C82 1.31 -1.85 16.79; H83 1.39 -1.83 17.88; H84 0.26 -1.73 16.53; H85 1.85 -0.98 16.40"}, "difference_spectrum": {"about": "r²SCAN+rVV10's harmonic spectrum of the moving groups alone, after the step less before, for a field along the normal, with Gaussian lines 20 cm⁻¹ wide at half height. These are its largest peaks above 950 cm⁻¹ that come from the bands given, each as the km/mol of one line of the same height. A band that only shifts makes a loss beside a gain, though one of the two can be too low or too weak to be listed. Gases aren't included. Nor are any groups that were held, whose intensities can change by as much or more, as an adsorbate screens or turns them.", "peaks": [{"per_cm": 3088, "gain": 15, "mostly": "antisymmetric C–H stretch of CH₃ on Si"}, {"per_cm": 3005, "gain": 9.4, "mostly": "symmetric C–H stretch of CH₃ on Si"}, {"per_cm": 2072, "mostly": "Ge–H stretch of GeH on three Ge"}, {"per_cm": 2050, "mostly": "Ge–H stretch of GeH on three Ge"}, {"per_cm": 2026, "mostly": "Ge–H stretch of GeH on three Ge"}, {"per_cm": 1451, "mostly": "antisymmetric deformation of CH₃ on Si"}, {"per_cm": 1269, "gain": 1.9, "mostly": "umbrella of CH₃ on Si"}], "held_groups": "By PBEsol's forces in fields of ±0.1 V/Å, and with each bond as a local mode, the held bonds' stretches' summed normal intensity goes from 95 to 75 km/mol for 4 Ge–H."}, "run_times": ["r²SCAN+rVV10 relaxation in VASP, after a rough warm-up in PBEsol, 2 runs (72 to 84 atoms): 937 to 2,470 s each on 32 vCPUs (AMD EPYC, Intel Xeon).", "r²SCAN+rVV10 force constants and dipole derivatives by finite differences in VASP, after a rough warm-up in PBEsol, 7 runs (72 to 84 atoms): 3,401 to 10,721 s each on 32 vCPUs (AMD EPYC, Intel Xeon).", "r²SCAN+rVV10 forces in two fields along the normal in VASP, after a rough warm-up in PBEsol, 2 runs (72 to 84 atoms): 626 to 724 s each on 32 vCPUs (AMD EPYC).", "rev-vdW-DF2 relaxation in VASP, after a rough warm-up in PBEsol, 2 runs (72 to 84 atoms): 1,632 to 1,856 s each on 16 vCPUs (AMD EPYC).", "rev-vdW-DF2 force constants and dipole derivatives by finite differences in VASP, after a rough warm-up in PBEsol, 4 runs (72 to 84 atoms): 3,671 to 10,794 s each on 16 vCPUs (AMD EPYC).", "rev-vdW-DF2 forces in two fields along the normal in VASP, after a rough warm-up in PBEsol, 2 runs (72 to 84 atoms): 938 to 1,131 s each on 16 vCPUs (AMD EPYC).", "PBEsol relaxation in VASP, after a rough warm-up in PBEsol, 2 runs (72 to 84 atoms): 473 to 685 s each on 16 vCPUs (AMD EPYC).", "PBEsol force constants and dipole derivatives by finite differences in VASP, after a rough warm-up in PBEsol, 4 runs (72 to 84 atoms): 1,734 to 5,698 s each on 16 vCPUs (AMD EPYC, Intel Xeon).", "PBEsol Born charges by perturbation theory in VASP, after a rough warm-up in PBEsol, 2 runs (72 to 84 atoms): 1,717 to 2,635 s each on 16 vCPUs (AMD EPYC).", "PBEsol forces in two fields along the normal in VASP, after a rough warm-up in PBEsol, 2 runs (72 to 84 atoms): 488 to 512 s each on 16 vCPUs (AMD EPYC)."]}